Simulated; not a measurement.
{"formula": "SrMg5P4", "space_group": "P-3m1", "property": "lattice thermal conductivity", "of": {"temperature_K": 600}, "method": {"name": "the phonons' Boltzmann equation with three-phonon, four-phonon and isotope scattering, and wave-like tunnelling between branches, on forces from r²SCAN", "program": "The DFT code, phono3py 4.13 and FourPhonon 1.3, with our own scripts for the force constants", "known_error": "In our tests near 300 K, some in PBEsol, crystals that were too anharmonic for this method or had imaginary modes came out at 0.3 to 4 times the measured value."}, "notes": ["Sr and Mg are ordered here on sites with like surroundings, over which a real sample may mix them at random. The conductivity is the ordered model's. Scattering by disorder is left out, so the disordered alloy's may be several times lower, above all where it mixes unlike masses.", "An element's sites are numbered in the order in which the structure lists them.", "Wavevectors q are in the reciprocal axes of the conventional cell.", "The remaining notes are on the crystal's structure and ground state.", "The gap in r²SCAN is typically 20 to 30% too narrow, by our tests."], "caution": "Some of these results are doubtful; see the notes after them.", "values": {"conductivity_W_per_m_K": null}, "structure": {"cell": {"a": 4.221, "c": 13.795}, "sites": [["Sr", "1a", 0, 0, 0], ["Mg", "1b", 0, 0, 0.5], ["Mg", "2d", "1/3", "2/3", 0.1974], ["Mg", "2d", "1/3", "2/3", 0.666], ["P", "2d", "1/3", "2/3", 0.3894], ["P", "2d", "1/3", "2/3", 0.8585]], "relaxed_in": "r²SCAN", "starting_structure": "a calculated one, made by putting other elements into a structure from the Materials Project or the Crystallography Open Database and relaxing it with the learned potential PET-OMat"}, "ground_state": {"method": "r²SCAN", "program": "dft", "energy_above_hull_meV_per_atom": 25, "magnetic_order": "none"}, "notes_on_the_results": {"notes": ["The conductivity isn't settled, since at 600 K the calculated widths of its phonons are on average 8.4% of their frequencies, and we trust this perturbation theory only up to 8%. Without four-phonon scattering, whose calculated rates are unsure once they are so high, the mean width would be 5.1%. The fitted force constants give no imaginary phonon.", "The solution itself came to 1.30 W/(m K), as a mean over directions. That and the figures below may be far off, and count as no values. In our tests, crystals that were too anharmonic mostly came out at 0.4 to 0.9 times their measured conductivities, but CuI at 4 times. The force constants were fitted to the forces in 96 randomly displaced supercells, with Born charges found by perturbation theory with r²SCAN.", "By direction, the solution came to 1.34 W/(m K) in the plane of a and b, and 1.20 along c.", "The heat capacity is 1.89 MJ/(m³ K). In displacements as large as classical thermal motion's, the cubic forces are 27% of the harmonic ones. The strongest bonds set that figure, which says little of a loosely held atom. Over all the modes, most of which carry little heat, the phonons' widths are on average 8.4% of their frequencies, and would be 5.1% without four-phonon scattering. Four-phonon collisions make 21% of the scattering of those that carry the heat.", "Half of the heat is carried by phonons below 73 cm⁻¹, and nine tenths below 266, in a spectrum that reaches 398. Half is carried by free paths of over 4.7 nm, in modes that hold 0.91% of the heat capacity. Half is carried by phonons that are faster than 3.5 km/s, and half by those that live longer than 1.4 ps. These medians follow whichever modes still carry the heat, so more scattering can raise them.", "By frequency, in steps of 50 cm⁻¹ from zero, the shares of the heat are 35, 27, 13, 10, 4, 3 and 4%, with 3% above 350. By branch, counted from the lowest at each wavevector, the first 6 carry 16, 19, 20, 5, 5 and 5%, and the other 24 together 31%.", "These are the 8 modes with the largest shares of the heat on this mesh of 845 wavevectors, each with its number of equivalent wavevectors, its frequency, speed and lifetime, and their joint share: branch 1 at q = (1/13, 0, 1/5), ×6, 35 cm⁻¹, 3.9 km/s, 20 ps, 7.0%; branch 3 at q = (1/13, 0, 0), ×6, 47 cm⁻¹, 6.5 km/s, 5.4 ps, 6.7%; branch 2 at q = (1/13, 0, 1/5), ×6, 35 cm⁻¹, 4.0 km/s, 17 ps, 6.2%; branch 3 at q = (0, 0, 1/5), ×2, 31 cm⁻¹, 6.4 km/s, 16 ps, 4.3%; branch 3 at q = (0, 1/13, 1/5), ×6, 57 cm⁻¹, 5.7 km/s, 2.9 ps, 2.2%; branch 1 at q = (1/13, 0, 0), ×6, 25 cm⁻¹, 3.6 km/s, 5.5 ps, 2.1%; branch 2 at q = (0, 1/13, 2/5), ×6, 48 cm⁻¹, 3.8 km/s, 6.2 ps, 1.6%; branch 2 at q = (1/13, 0, 0), ×6, 27 cm⁻¹, 3.9 km/s, 3.5 ps, 1.6%. The modes nearest Γ also stand for the longer waves that the mesh misses, so their shares, and those of the lowest frequencies, depend on the mesh. The four-phonon rates are sampled at random, so the lifetime and share of a mode that is scattered mostly that way can be far off.", "It would be 23% higher without four-phonon scattering, the same with one isotope of each element, and the same by relaxation times, which treat every collision as resisting the flow. Tunnelling between modes gives 27% of it, or 0.35 W/(m K), which is left out of the shares of the heat above. Our own correction for the longest sound waves, which phono3py's mesh samples poorly, gives 9% of the conductivity. In grains of 100 nm, whose walls scatter every phonon, it is 1.15 W/(m K), or 88% as much. That includes 0.35 W/(m K) of tunnelling, which was calculated again with the walls' scattering added to the modes' widths. Of the heat in those grains, tunnelling aside, half is carried below 88 cm⁻¹ and nine tenths below 289, and the lowest three branches carry 47%. With tunnelling, the conductivity within such a grain is 1.21 W/(m K) along a, 1.21 along b and 1.02 along c. Tunnelling isn't calculated again for the mean values without four-phonon scattering and with one isotope of each element, but is held at 0.35 W/(m K).", "By the fitted force constants, the lowest optical mode at Γ is 88 cm⁻¹, moving the atoms mostly perpendicular to c, with 55% of its kinetic energy on P (32% on P1 and 22% on P2) and 45% on Mg (24% on Mg3 and 21% on Mg2); and the lowest mode of the waves that double the cell, at A, is 39 cm⁻¹, moving the atoms mostly perpendicular to c, with 42% of its kinetic energy on Sr, 33% on P (23% on P2 and 10% on P1) and 25% on Mg (16% on Mg2). Under 40 cm⁻¹ the fit can be off by tens of cm⁻¹, and can hide a weak instability. A mode can be low because its atoms are heavy, so these shares needn't show which atom is held most loosely.", "At 600 K its phonons are strongly damped. Heat then also shifts their frequencies, which is left out, and can change the value by a third or more.", "A separate calculation of its harmonic spectrum, by frozen waves, found no imaginary mode at its own wavevectors."]}, "run_times": {"this_property": ["Drawing of randomly displaced supercells: 1 s on 4 vCPUs (AMD EPYC).", "r²SCAN single point, 90 runs: from 6 s (40 atoms, 2×2×2 k-mesh) to 19 s (50 atoms, 24 k-points) on 16 vCPUs (AMD EPYC), summing to 16 min.", "r²SCAN single point, 10 runs (50 atoms, 4 k-points): 16 to 22 s each on 4 vCPUs (AMD EPYC), summing to 3.5 min.", "r²SCAN DFPT permittivity and Born charges with their ground state (10 atoms, 98 k-points, further k-points of its own for the field's response): 22 s on 16 vCPUs (AMD EPYC).", "phono3py and FourPhonon, phonon Boltzmann transport with three-phonon scattering and randomly sampled four-phonon processes, after a fit of force constants to given forces (10 atoms, 845 three-phonon q-points): 3.4 min on 16 vCPUs (AMD EPYC).", "Together these used 5.5 vCPU-hours."]}}